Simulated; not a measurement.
{"material": "amorphous Si₀.₈Al₀.₂O₁.₃₈N₀.₃₅ on 4H-SiC", "family": "amorphous insulators on GaN and silicon carbide", "design": {"channel": "4H-SiC", "host": "Si", "guest": "Al", "share": 0.2, "nitrogen": 0.2}, "what": "one cell of amorphous Si₀.₈Al₀.₂O₁.₃₈N₀.₃₅", "formula": "Al9N15O61Si35", "method": "Quenched from the melt with the learned potential PET-MAD, which also gave the vibrations, and relaxed with its cell in r²SCAN (our DFT code). The gap with vibrations is from one snapshot, so its difference from the gap at rest is noisy. A gap is at Γ. It passes over one filled level for every 20 anions, and up to as many empty ones that are spread over fewer than ten atoms. The optical permittivity is from r²SCAN in VASP.", "check_against_measurements": {"summary": "Barriers for holes were compared with 18 photoemission values from three groups, mostly of simple oxides on GaN. A change of insulator within one group's values was 0.63 eV off, against 1.03 eV for predicting no change, but among the metal oxides alone it was hardly better than predicting no change. Barriers for electrons failed the same check (1.6 eV off, no better than no change), and oxynitrides, the interface's own dipole and the other properties are unchecked.", "properties": {"barrier for holes": {"bar": "missed, with an error in a change of 0.63 eV, where 0.5 was allowed and predicting no change gives 1.03", "least_change_taken_as_resolved": "0.65 eV"}}, "failed": {"barrier for electrons": "an error in a change of 1.63 eV, against a bar of 0.50 and 1.60 for predicting no change"}}, "known_limit": "Against 12 measured cases on GaN and SiC, ten of this method's conduction edges were within about 0.8 eV, as often high as low. MgO's was about 3 eV too low, and that of an oxide of Al and Ti 1.5 eV too high. So a change in the barrier for electrons between insulators was no better than predicting none.", "caveats": ["By our own rule, a cell is partly crystallised if its cations' strongest Bragg peak is over half a perfect crystal's. Glassy ones have 0.15 to 0.4 of it, and some lie between.", "The hybrid's gaps of these glasses can miss those of real films by about 2 eV either way. Silica's is 9.9 eV against a measured 8.9 (Afanas'ev and Stesmans, 2000), and MgO's barriers on GaN are 2.3 eV for holes and 0.1 for electrons, against a measured 1.2 and 2.8 (Supardan and colleagues, 2019)."], "quench_ps": 13.8, "partly_crystallised": false, "density_g_cm3": 2.472, "optical_permittivity_zz": 2.511, "gap_ev": {"r2scan": 4.373, "hse06": 5.369, "dielectric_dependent_pbe0": 7.533, "dielectric_dependent_pbe0_with_vibrations": 7.554}, "cations": {"Al": {"anions_around": 4.111, "median_bond_angstrom": 1.791}, "Si": {"anions_around": 4.0, "median_bond_angstrom": 1.639}}, "largest_force_left_ev_angstrom": 0.046, "structure_from_learned_potential": {"lattice_angstrom": [[11.746, 0.0, 0.0], [0.0, 11.746, 0.0], [0.0, 0.0, 11.746]], "sites_fractional": [["O", 0.4476, 0.3032, 0.8881], ["Al", 0.3327, 0.1873, 0.4379], ["O", 0.4006, 0.5566, 0.0789], ["O", 0.7527, 0.4429, 0.6336], ["Si", 0.7551, 0.7633, 0.8228], ["O", 0.0643, 0.5031, 0.1205], ["Si", 0.6564, 0.5872, 0.8594], ["O", 0.9052, 0.763, 0.8492], ["O", 0.5478, 0.8043, 0.2487], ["Al", 0.8976, 0.0207, 0.6564], ["O", 0.093, 0.2693, 0.1727], ["O", 0.3882, 0.1806, 0.7096], ["N", 0.482, 0.6384, 0.4143], ["O", 0.975, 0.5314, 0.4709], ["O", 0.4277, 0.9853, 0.1951], ["N", 0.8929, 0.3286, 0.7817], ["O", 0.9675, 0.0796, 0.1405], ["O", 0.6228, 0.5932, 0.1353], ["Si", 0.9488, 0.0862, 0.2851], ["Si", 0.0053, 0.2966, 0.7068], ["O", 0.2081, 0.0588, 0.1427], ["O", 0.7792, 0.091, 0.7289], ["O", 0.9843, 0.0288, 0.5343], ["O", 0.1613, 0.7055, 0.7289], ["O", 0.3608, 0.3035, 0.1028], ["Si", 0.647, 0.3725, 0.5876], ["Si", 0.5334, 0.5232, 0.0569], ["O", 0.1313, 0.2858, 0.7674], ["Si", 0.5892, 0.353, 0.2316], ["Al", 0.1046, 0.1447, 0.0913], ["O", 0.6977, 0.6575, 0.3311], ["Si", 0.1799, 0.6358, 0.6108], ["O", 0.0007, 0.3239, 0.5738], ["Al", 0.7066, 0.1038, 0.2653], ["Si", 0.4729, 0.4876, 0.4155], ["O", 0.5619, 0.9211, 0.0404], ["N", 0.6021, 0.2205, 0.2841], ["Si", 0.9707, 0.5965, 0.1634], ["N", 0.0699, 0.1363, 0.3538], ["Si", 0.0141, 0.657, 0.4205], ["O", 0.0962, 0.1417, 0.9446], ["N", 0.4666, 0.4146, 0.2881], ["O", 0.3568, 0.4014, 0.7012], ["Si", 0.6563, 0.9484, 0.5199], ["O", 0.4792, 0.7716, 0.6146], ["Si", 0.5952, 0.1859, 0.4299], ["O", 0.6281, 0.8265, 0.4572], ["Si", 0.2879, 0.1049, 0.6559], ["N", 0.3229, 0.617, 0.595], ["Si", 0.4752, 0.2821, 0.0227], ["Si", 0.3428, 0.3598, 0.2307], ["O", 0.8393, 0.1627, 0.2996], ["O", 0.1207, 0.6958, 0.5026], ["O", 0.3393, 0.81, 0.452], ["N", 0.5872, 0.97, 0.6568], ["Si", 0.9876, 0.8813, 0.8727], ["Si", 0.3047, 0.4724, 0.5959], ["O", 0.1045, 0.3659, 0.3877], ["O", 0.2263, 0.6628, 0.1434], ["O", 0.1193, 0.8453, 0.8908], ["O", 0.9223, 0.7552, 0.4416], ["O", 0.9893, 0.1468, 0.7344], ["Si", 0.1147, 0.1551, 0.8142], ["Si", 0.3286, 0.6732, 0.0528], ["O", 0.2039, 0.0675, 0.7588], ["N", 0.6466, 0.0498, 0.417], ["O", 0.9228, 0.9572, 0.3213], ["Si", 0.0603, 0.4277, 0.5036], ["O", 0.3342, 0.8542, 0.7863], ["O", 0.7358, 0.8962, 0.8238], ["Si", 0.1616, 0.559, 0.2046], ["Si", 0.6108, 0.0493, 0.022], ["Si", 0.587, 0.7344, 0.3617], ["N", 0.2137, 0.1566, 0.5426], ["O", 0.3463, 0.9829, 0.6002], ["O", 0.6926, 0.4343, 0.2755], ["O", 0.7986, 0.936, 0.5582], ["O", 0.5403, 0.5816, 0.9303], ["O", 0.249, 0.4612, 0.2421], ["O", 0.3555, 0.4324, 0.4739], ["Al", 0.3188, 0.0739, 0.2313], ["Si", 0.4839, 0.873, 0.146], ["O", 0.4004, 0.7845, 0.0831], ["Si", 0.7144, 0.5628, 0.2341], ["Si", 0.1329, 0.2597, 0.3024], ["O", 0.1604, 0.944, 0.4698], ["N", 0.1577, 0.4868, 0.5969], ["O", 0.2764, 0.6866, 0.9254], ["Si", 0.8957, 0.6453, 0.9323], ["O", 0.7545, 0.6758, 0.9479], ["N", 0.7302, 0.0508, 0.1105], ["N", 0.0537, 0.6326, 0.281], ["O", 0.3351, 0.0371, 0.3829], ["N", 0.5664, 0.3805, 0.0822], ["O", 0.9172, 0.5467, 0.8453], ["O", 0.8558, 0.1505, 0.9562], ["O", 0.5213, 0.1538, 0.0469], ["Si", 0.4083, 0.7059, 0.5214], ["Al", 0.8497, 0.1918, 0.8208], ["Al", 0.4445, 0.8898, 0.6878], ["Si", 0.1063, 0.0741, 0.4795], ["N", 0.2838, 0.2403, 0.3003], ["O", 0.8433, 0.563, 0.1908], ["O", 0.7056, 0.4623, 0.8638], ["O", 0.5667, 0.3261, 0.6949], ["N", 0.6815, 0.6726, 0.748], ["O", 0.4686, 0.2048, 0.4824], ["O", 0.6796, 0.2599, 0.5139], ["Si", 0.4431, 0.3037, 0.7489], ["Al", 0.817, 0.458, 0.767], ["O", 0.9592, 0.6761, 0.0479], ["O", 0.6224, 0.0674, 0.8818], ["Al", 0.9067, 0.8994, 0.4535], ["Si", 0.2289, 0.7768, 0.8308], ["Si", 0.8618, 0.0497, 0.0468], ["Si", 0.6699, 0.0062, 0.7681], ["O", 0.9687, 0.9376, 0.7523], ["Si", 0.2971, 0.9364, 0.4702], ["O", 0.9231, 0.9404, 0.9804], ["O", 0.5721, 0.4514, 0.5023]]}, "structure_after_r2scan": {"lattice_angstrom": [[11.931, -0.099, -0.205], [-0.099, 11.76, -0.107], [-0.205, -0.107, 11.551]], "sites_fractional": [["O", 0.4441, 0.3048, 0.8892], ["Al", 0.3323, 0.1833, 0.4407], ["O", 0.4063, 0.5639, 0.0747], ["O", 0.7531, 0.442, 0.6418], ["Si", 0.7554, 0.7619, 0.8187], ["O", 0.0545, 0.4979, 0.1151], ["Si", 0.6585, 0.5846, 0.8564], ["O", 0.906, 0.7635, 0.8464], ["O", 0.5425, 0.8064, 0.2467], ["Al", 0.8997, 0.0206, 0.6537], ["O", 0.0918, 0.2644, 0.1712], ["O", 0.3907, 0.1806, 0.7085], ["N", 0.4824, 0.6394, 0.4151], ["O", 0.9794, 0.5317, 0.4699], ["O", 0.4283, 0.9936, 0.1939], ["N", 0.9005, 0.3274, 0.7879], ["O", 0.963, 0.0789, 0.1431], ["O", 0.6276, 0.596, 0.128], ["Si", 0.9437, 0.0859, 0.2877], ["Si", 0.0074, 0.298, 0.7094], ["O", 0.201, 0.051, 0.1427], ["O", 0.7833, 0.0889, 0.7274], ["O", 0.9891, 0.0192, 0.5337], ["O", 0.1645, 0.7142, 0.7248], ["O", 0.3624, 0.2928, 0.1036], ["Si", 0.6451, 0.3744, 0.5931], ["Si", 0.5337, 0.5245, 0.051], ["O", 0.1329, 0.2851, 0.7721], ["Si", 0.5867, 0.3574, 0.234], ["Al", 0.0986, 0.1366, 0.0924], ["O", 0.6951, 0.6655, 0.3304], ["Si", 0.1863, 0.6386, 0.61], ["O", 0.0014, 0.3285, 0.5757], ["Al", 0.7074, 0.1085, 0.2666], ["Si", 0.4722, 0.4888, 0.4181], ["O", 0.554, 0.922, 0.0384], ["N", 0.6053, 0.2252, 0.2835], ["Si", 0.9692, 0.5938, 0.1647], ["N", 0.0676, 0.134, 0.3551], ["Si", 0.0196, 0.6559, 0.4187], ["O", 0.0893, 0.1346, 0.9428], ["N", 0.4642, 0.4123, 0.2898], ["O", 0.3582, 0.4017, 0.7005], ["Si", 0.6555, 0.9524, 0.5172], ["O", 0.4808, 0.7746, 0.622], ["Si", 0.5934, 0.1873, 0.4285], ["O", 0.6225, 0.829, 0.4584], ["Si", 0.2878, 0.1033, 0.6592], ["N", 0.3264, 0.6199, 0.5961], ["Si", 0.4748, 0.2797, 0.024], ["Si", 0.3407, 0.3543, 0.2308], ["O", 0.8403, 0.1656, 0.3047], ["O", 0.1273, 0.6972, 0.5001], ["O", 0.3415, 0.8091, 0.4513], ["N", 0.5881, 0.974, 0.6525], ["Si", 0.9894, 0.8822, 0.8743], ["Si", 0.3069, 0.4758, 0.596], ["O", 0.1067, 0.3644, 0.3892], ["O", 0.225, 0.6519, 0.1373], ["O", 0.1203, 0.8484, 0.893], ["O", 0.9288, 0.7531, 0.4359], ["O", 0.9907, 0.1473, 0.7285], ["Si", 0.1148, 0.1534, 0.8135], ["Si", 0.3264, 0.6734, 0.0521], ["O", 0.2059, 0.069, 0.7621], ["N", 0.6461, 0.0531, 0.414], ["O", 0.9123, 0.9569, 0.3185], ["Si", 0.0627, 0.4291, 0.5044], ["O", 0.3361, 0.8614, 0.7919], ["O", 0.7382, 0.8948, 0.82], ["Si", 0.1588, 0.5509, 0.1983], ["Si", 0.6099, 0.0477, 0.0208], ["Si", 0.5831, 0.7356, 0.36], ["N", 0.2146, 0.1528, 0.5435], ["O", 0.3448, 0.9822, 0.6031], ["O", 0.6876, 0.4433, 0.2799], ["O", 0.7989, 0.9368, 0.5531], ["O", 0.5416, 0.5742, 0.92], ["O", 0.2465, 0.4535, 0.2333], ["O", 0.3557, 0.4353, 0.4732], ["Al", 0.3149, 0.0717, 0.2293], ["Si", 0.4783, 0.8784, 0.1455], ["O", 0.3865, 0.7919, 0.0872], ["Si", 0.7149, 0.5685, 0.234], ["Si", 0.1325, 0.2564, 0.3037], ["O", 0.1616, 0.9396, 0.465], ["N", 0.1628, 0.4898, 0.5976], ["O", 0.275, 0.6876, 0.9217], ["Si", 0.8962, 0.6502, 0.9339], ["O", 0.7579, 0.6807, 0.9471], ["N", 0.7295, 0.0482, 0.1107], ["N", 0.0596, 0.6271, 0.2801], ["O", 0.3325, 0.0339, 0.3825], ["N", 0.5621, 0.3832, 0.0832], ["O", 0.92, 0.5491, 0.8495], ["O", 0.8531, 0.1454, 0.9564], ["O", 0.525, 0.1538, 0.0423], ["Si", 0.4113, 0.7076, 0.5234], ["Al", 0.8559, 0.1903, 0.8215], ["Al", 0.4455, 0.8943, 0.6924], ["Si", 0.1075, 0.0678, 0.4785], ["N", 0.2808, 0.237, 0.3017], ["O", 0.8431, 0.5665, 0.196], ["O", 0.7136, 0.4641, 0.8723], ["O", 0.5655, 0.3298, 0.6996], ["N", 0.6796, 0.6687, 0.7439], ["O", 0.469, 0.2041, 0.4782], ["O", 0.6761, 0.2615, 0.5193], ["Si", 0.4435, 0.306, 0.7489], ["Al", 0.8219, 0.4531, 0.7767], ["O", 0.9589, 0.6805, 0.0543], ["O", 0.6248, 0.0629, 0.88], ["Al", 0.9049, 0.8954, 0.4504], ["Si", 0.2304, 0.7841, 0.8326], ["Si", 0.8577, 0.0454, 0.047], ["Si", 0.6746, 0.0058, 0.7656], ["O", 0.9693, 0.94, 0.7538], ["Si", 0.2961, 0.9333, 0.469], ["O", 0.9227, 0.9376, 0.9824], ["O", 0.571, 0.4541, 0.5077]]}, "run_times": ["r²SCAN and HSE06 on the channel's crystal in our DFT code (8 atoms): 8 s on 16 vCPUs (Intel Xeon).", "melt, quench and vibrations of the glass with PET-MAD, 6 runs (120 atoms): 2,501 to 3,074 s each on 4 vCPUs (AMD EPYC).", "r²SCAN relaxation of the glass in our DFT code, 6 runs (120 atoms): 108 to 483 s each on 16 vCPUs (AMD EPYC, Intel Xeon).", "levels of the glass in our DFT code, once with HSE06 and twice with dielectric-dependent PBE0, 6 runs (120 atoms): 172 to 740 s each on 16 vCPUs (AMD EPYC, Intel Xeon).", "melt and quench of the insulator on the channel with PET-MAD, 10 runs (288 atoms): 874 to 2,252 s each on 16 vCPUs (AMD EPYC, Intel Xeon).", "r²SCAN relaxation of the stack in our DFT code, 10 runs (384 atoms): 168 to 975 s each on 16 vCPUs (AMD EPYC, Intel Xeon)."]}